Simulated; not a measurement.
{"formula": "Ni12Sn3Si", "space_group": "P4/mmm", "property": "orbital make-up of the electronic states", "method": {"name": "r²SCAN, with Löwdin's projections of the states", "program": "our DFT code", "known_error": "In our tests on 61 crystals, our DFT code and VASP agreed within 0.05 eV on a centre and 1 point on a share nine times in ten, but another choice of orbitals often changes a share by 10 to 60% of itself, and typically moves a centre by 0.1 eV, or by 0.3 for an early metal's d and 0.7 for a metal's p."}, "notes": ["Our DFT code projects the states on free atoms' orbitals, made orthogonal by Löwdin's method, and our own script averages over energy, so counts and shares are approximate.", "A shell's centre is the mean energy of the middle 80% of its filled states, over all its element's atoms, and its marks are the means around their 10% and 90% points. Its count includes its share of the bonds, so a formally empty shell has one too.", "Energies are from the Fermi level, and states are counted down to −12 eV, or −17 for Sn 5s, Sn 5p and Si 3p. A shell may have gaps between its marks, so its centre is a mean and needn't be a level. Weight in a distant band can pull a mark far out, and the centre too.", "Densities of states are of both spins, and are converged to about 5%, except beside narrow peaks and in dips. Those at the Fermi level are averaged over about 0.1 eV, so beside a steep edge they take in its tail.", "The rest of the states lies in shells that aren't named, such as most elements' outer s, or in no orbital, as between the atoms. Most metals' empty p shells aren't projected on, so their neighbours' counts and shares take in part of that weight.", "These states are calculated without spin–orbit coupling, which would split Sn 5p."], "caution": "The crystal's structure or ground state is in some doubt; see the notes after the results.", "values": {"filled_shells": {"Ni 3d": {"electrons_per_atom": 8.9, "centre_eV": -1.9, "lower_mark_eV": -3.7, "upper_mark_eV": -0.6}, "Sn 5s": {"electrons_per_atom": 1.5, "centre_eV": -8.57, "lower_mark_eV": -10.8, "upper_mark_eV": -2.9}, "Sn 5p": {"electrons_per_atom": 2.9, "centre_eV": -4.63, "lower_mark_eV": -7.4, "upper_mark_eV": -2.2}, "Si 3p": {"electrons_per_atom": 3.0, "centre_eV": -5.04, "lower_mark_eV": -7.3, "upper_mark_eV": -2.4}}, "states_at_the_fermi_level_per_eV_per_atom": 0.39, "mean_states_per_eV_per_atom_in_ranges_from_the_fermi_level": {"−1.5 to 0 eV": 2.08, "−0.3 to 0 eV": 0.76, "0 to 0.3 eV": 0.31, "0 to 1.5 eV": 0.43}, "shares_at_the_fermi_level_percent": {"Ni 3d": 93, "Sn 5p": 4, "Si 3p": 1, "the rest": 2}, "states_at_the_fermi_level_per_eV_per_atom_of_its_element": {"Ni 3d": 0.48, "Sn 5s": 0.004, "Sn 5p": 0.075, "Si 3p": 0.076}}, "structure": {"cell": {"a": 3.647, "c": 14.448}, "sites": [["Ni", "1a", 0, 0, 0], ["Ni", "1b", 0, 0, 0.5], ["Ni", "2g", 0, 0, 0.2587], ["Ni", "4i", 0, 0.5, 0.1292], ["Ni", "4i", 0, 0.5, 0.3896], ["Sn", "1c", 0.5, 0.5, 0], ["Sn", "2h", 0.5, 0.5, 0.258], ["Si", "1d", 0.5, 0.5, 0.5]], "relaxed_in": "r²SCAN", "starting_structure": "a calculated one from the Alexandria database"}, "ground_state": {"method": "r²SCAN", "program": "our DFT code", "energy_above_hull_meV_per_atom": 13, "magnetic_order": "ferromagnetic", "kind_of_order_is_decided_in_this_method": false}, "notes_on_the_results": {"notes": ["Within 1.5 eV of the Fermi level the density of states, per eV and atom and averaged over about 0.1 eV, is highest (3.64) at −1.20 eV. It stays above half of that from −1.58 to −0.68 eV, which reaches beyond those 1.5 eV. Within 1.5 eV of the Fermi level it is lowest (0.26) at +0.20 eV.", "The remaining notes are on the crystal's structure and ground state.", "The magnetic order is undecided, since the lowest states are too close to rank with confidence. DFT often gives a metal weak moments that the real one lacks, so this one's may not be real."]}, "run_times": {"this_property": ["Our DFT code, r²SCAN single point with density of states (16 atoms, 300 k-points, 1,620-point k-mesh for the density of states, spin-polarised): 85 s on 16 vCPUs (AMD EPYC)."]}}